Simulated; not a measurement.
{"formula": "ZnSiTeO6", "space_group": "P-31c", "property": "Bader charges", "method": {"name": "r²SCAN, with Bader's analysis of the density", "program": "our DFT code", "known_error": "In our tests on over 100 crystals, our DFT code's and VASP's mean charges of an element differed by 0.01 e in the median, and by about 0.3 e at most, in perchlorates, where our DFT code's match a calculation with all the electrons."}, "notes": ["A Bader charge is not an oxidation state: in a salt it's usually smaller, and in an alloy it also counts how the atoms share the space.", "Our own script averages the atoms' charges, and gives any maximum of the density on a bond between two like atoms of a non-metal or metalloid to those atoms.", "The values leave out spin–orbit coupling.", "The remaining notes are on the crystal's structure and ground state.", "The gap in r²SCAN is typically 20 to 30% too narrow, by our tests."], "structure": {"cell": {"a": 4.864, "c": 8.991}, "sites": [["Zn", "2b", 0, 0, 0], ["Si", "2c", "1/3", "2/3", 0.25], ["Te", "2d", "2/3", "1/3", 0.25], ["O", "12i", 0.0201, 0.3719, 0.1376]], "relaxed_in": "r²SCAN", "starting_structure": "a calculated one from the Alexandria database"}, "values": {"mean_charges_e": {"Zn": 1.47, "Si": 3.32, "Te": 3.46, "O": -1.37}, "mean_basin_volumes_Å3": {"Zn": 9.2, "Si": 2.5, "Te": 8.4, "O": 12.0}}, "ground_state": {"method": "r²SCAN", "program": "our DFT code", "energy_above_hull_meV_per_atom": 62, "magnetic_order": "none"}, "run_times": {"this_property": ["Our DFT code, r²SCAN single point with Bader charges (18 atoms, 320 k-points): 28 s on 4 vCPUs (AMD EPYC)."]}}